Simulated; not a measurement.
{"fragment": "C2H5", "formula": "C2H5", "face": "Rh(100)", "about": "Part of a network of reactions for the thermal atomic layer deposition of Rh on itself. The slab was cut from the crystal at rev-vdW-DF2's lattice (a = 3.811 Å), and is 7.6 Å thick, with its lowest 60% of atoms held. In rev-vdW-DF2 its surface energy is 14% above that of the lowest face that was tried, (111). In rev-vdW-DF2's tests of this slab with Cl, CO and an adatom, a finer k-mesh than the energies' moved an energy of adsorption by up to 0.01 eV (0.6%), a wider cell (where the site was the same) by 0.007 eV (0.4%), and more held layers by 0.02 eV (1.1%), where the percentages are of those energies' mean size.", "method": "Plane-wave PAW DFT. rev-vdW-DF2 made the structures and vibrations, from starts that learned potentials proposed, and r²SCAN+rVV10, optB88-vdW and RPBE are single points on those structures. optB88-vdW is close kin to rev-vdW-DF2, so their agreement shows little, and RPBE has no dispersion, so it binds large fragments too weakly. A star marks what is adsorbed. Each fragment is alone in its cell on a clean face, where a film that grows is crowded and rough. Energies are electronic, with no zero-point energy unless they say so. The slab is Rh80, with its lowest 48 atoms held, in a cell of 1.16 nm² by 25 Å, with a dipole correction. Its k-mesh is 2×2 shifted for structures and 3×3 for energies, which are extrapolated from a Gaussian smearing of 0.2 eV. Each energy had a search for lower electronic states. rev-vdW-DF2's also tested for a magnet, and the other methods have spin only where it found one. Free molecules and solids were relaxed in rev-vdW-DF2 too, in cells and meshes of their own, and each method has one cutoff for them and the slab. Atoms count as bonded within 1.22 times the sum of their covalent radii plus 0.1 Å, and hollows of different stacking aren't told apart. Wavenumbers are with the slab held still, so by the reduced mass the stretch of a bond to one of its atoms is too low, by up to about half where that atom is much the lighter.", "search": "The learned potential PET-MAD relaxed 40 starts, which were made by docking it at random sites. It then tried 16 changes to the lowest. Another learned potential relaxed 96 more starts. DFT relaxed 4 of the proposed structures.", "known_errors": ["Against 9 binding energies of H, O and small molecules on Ru, Rh and Ir, derived from measurements, the mean absolute error was 0.33 eV (29% of the mean size) in rev-vdW-DF2, 0.49 (43%) in r²SCAN+rVV10, 0.33 (29%) in optB88-vdW and 0.29 (25%) in RPBE. In rev-vdW-DF2, all of them were too strong. RPBE's error is mostly that of NH₃ and two alkanes, which it binds too weakly or not at all. In rev-vdW-DF2, 7 differences between them of over 0.2 eV (0.61 on average) were 25% off, and 100% had the right sign. So rev-vdW-DF2 missed our pass mark (0.2 eV and 25%, with differences under 50% off and 85% right in sign). Trends between faces are barely tested. No measured case had a halogen, a precursor or a large ligand, or was on Mo or a compound.", "A random 75 early fragments were searched again, about three times as hard and from another seed. In rev-vdW-DF2 that found a state over 0.1 eV lower (3% of a mean formation energy) in 6 of them, by at most 0.8 eV. The larger ones among them had had about 50 to 65 starts on PET-MAD, where later ones have 112."], "formation_energy_eV": {"reaction": "2 CH4(g) → C2H5* + 1.5 H2(g)", "rev-vdW-DF2": 0.83, "r²SCAN+rVV10": 0.78, "optB88-vdW": 0.85, "RPBE": 1.7, "range": "0.92 eV, 88% of their mean size (0.07 eV without RPBE)", "signs": "agree"}, "in_rev-vdW-DF2": {"bonded": "C to 2 Rh; H to 1 Rh", "bonds_to_the_slab_Å": {"C1–Rh(s)": [2.09, 2.45], "H3–Rh(s)": [1.89]}, "own_bonds_Å": {"C1–H2": 1.1, "C1–H3": 1.16, "C1–C4": 1.52, "C4–H5": 1.11, "C4–H6": 1.1, "C4–H7": 1.11}, "bader_charge_e": -0.12, "bader_charges_e": {"C1": -0.17, "H2": 0.03, "H3": -0.03, "C4": 0.02, "H5": -0.01, "H6": 0.02, "H7": 0.01}, "work_function_eV": {"clean": 5.37, "with_it": 4.97}, "d_band_centre_of_the_bonded_atoms_when_clean_eV": -1.69, "largest_move_of_a_slab_atom_Å": 0.08, "wavenumbers_cm-1": "65 74 165 201 212 411 553 859 942 976 1127 1197 1337 1355 1405 1414 2283 2827 2916 2932 2998", "poses_and_their_eV_above_it_on_the_structures_mesh": [["C to 2 Rh; H to 1 Rh", 0.0], ["C to 1 Rh", 0.02]], "structure_Å": "C1 0.00 0.00 1.88; H2 -0.30 -0.97 2.32; H3 1.16 -0.08 1.89; C4 -0.38 1.18 2.75; H5 -0.12 2.15 2.28; H6 -1.46 1.19 2.96; H7 0.15 1.15 3.72; Rh(s) -1.03 0.00 0.06; Rh(s) 1.66 0.01 0.07"}, "run_times": ["a search for a fragment's poses with the learned potential PET-MAD (87 atoms): 200 s on 16 vCPUs (Intel Xeon).", "relaxations with a learned potential, and not DFT (87 atoms): 17 s on one shared H100.", "rev-vdW-DF2 relaxation of a slab, 5 runs (80 to 87 atoms): 67 to 408 s each on 16 vCPUs (AMD EPYC, Intel Xeon).", "rev-vdW-DF2 single point on a slab, with a search for lower electronic states, 4 runs (80 to 87 atoms): 36 to 509 s each on 16 vCPUs (AMD EPYC).", "r²SCAN+rVV10 single point on a slab, with a search for lower electronic states, 2 runs (80 to 87 atoms): 157 to 436 s each on 16 vCPUs (AMD EPYC, Intel Xeon).", "optB88-vdW single point on a slab, with a search for lower electronic states, 2 runs (80 to 87 atoms): 73 to 129 s each on 16 vCPUs (AMD EPYC, Intel Xeon).", "RPBE single point on a slab, with a search for lower electronic states, 2 runs (80 to 87 atoms): 54 to 153 s each on 16 vCPUs (AMD EPYC, Intel Xeon).", "rev-vdW-DF2 force constants of an adsorbate by finite differences in the DFT code, 2 runs (87 atoms): 513 to 723 s each on 16 vCPUs (AMD EPYC, Intel Xeon)."]}